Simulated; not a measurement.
{"formula": "GdGaF6", "space_group": "R-3", "property": "effective masses", "method": {"name": "r²SCAN without spin–orbit coupling or phonons, as the bare bands' conductivity masses, averaged over each edge's carriers at 300 K", "program": "The DFT code and BoltzTraP2 26.3.1"}, "notes": ["A carrier's mass is the harmonic mean over directions.", "The distance to the next band is the least at one k-point, among the states within 0.1 eV of the edge.", "A density-of-states mass is that of one band with both spins which would hold as many carriers.", "Spin–orbit coupling on its heavy atoms can change the masses markedly.", "The moments are held in their order, which a real crystal may have lost at 300 K. Another order, even of nearly the same energy, can halve or double a heavy mass.", "Values are capped at 50 mₑ. A heavier mass is only rough, and the interpolation's noise can make it far too light.", "Coordinates of k are in the reciprocal axes of the conventional cell.", "The remaining notes are on the crystal's structure and ground state.", "The gap of a halide in r²SCAN is typically 25 to 35% too narrow, by our tests.", "r²SCAN can choose the wrong magnetic order, or give one to a crystal that really has none."], "caution": "Some of these results are doubtful; see the notes after them.", "values": {"electron_mass_mₑ": "over 50", "electron_masses_by_direction_mₑ": {"in the ab plane": "over 50", "along c": "over 50"}, "electron_density_of_states_mass_mₑ": 45, "effective_density_of_conduction_states_at_300_K_per_cm3": 7.6e+21, "conduction_bottom_at": "Γ", "distance_to_the_next_conduction_band_of_its_spin_eV": 0.06, "distance_to_the_conduction_bottom_of_the_other_spin_eV": 0.78, "hole_mass_mₑ": 7.1, "hole_masses_by_direction_mₑ": {"in the ab plane": 7.9, "along c": 5.9}, "hole_density_of_states_mass_mₑ": 12, "effective_density_of_valence_states_at_300_K_per_cm3": 1e+21, "valence_top_at": "zone-boundary point k = (0.5, 0, 0.5)", "distance_to_the_next_valence_band_of_its_spin_eV": 0.0, "distance_to_the_valence_top_of_the_other_spin_eV": 0.48}, "structure": {"cell": {"a": 5.411, "c": 14.338}, "sites": [["Gd", "3a", 0, 0, 0], ["Ga", "3b", 0, 0, 0.5], ["F", "18f", 0.0315, 0.4042, 0.2432]], "relaxed_in": "r²SCAN", "starting_structure": "a calculated one, made by putting other elements into a structure from the Materials Project or the Crystallography Open Database and relaxing it with the learned potential PET-OMat"}, "ground_state": {"method": "r²SCAN", "program": "dft", "energy_above_hull_meV_per_atom": 56, "magnetic_order": "ferromagnetic", "kind_of_order_is_decided_in_this_method": false}, "notes_on_the_results": {"notes": ["Electrons, whose edge lies at Γ: 6200 mₑ in the ab plane and 3100 along c, with a harmonic mean of 4600. Their density-of-states mass, that of one band with both spins which would hold as many carriers as all their valleys do, is 45.3 mₑ. At the edge's own wavevector, the next band of its spin lies 0.09 eV higher. Among the states within 0.1 eV of the edge, that vertical distance falls to about 0.06 eV. The other spin's edge lies about 0.78 eV higher.", "HSE06 puts the conduction bottom in the other spin, so the electrons' masses may differ from these.", "The conduction bottom is probably gadolinium's empty 4f level, as it chiefly was in 161 of the 162 similar crystals with such heavy electrons whose edges we analysed. The electrons' masses then depend strongly on where that level falls, and in one repeat a second code's was nearly three times as heavy.", "The remaining notes are on the crystal's structure and ground state.", "The magnetic order is undecided, since the lowest states are too close to rank with confidence.", "The gap depends on the order: in r²SCAN and on the same k-points, another state, with opposed spins and no net moment, has a gap that is 0.06 eV wider."], "on_the_method": {"known_error": "We have no test on magnets or on bands as narrow as its electrons' and holes', whose masses depend strongly on the functional, and whose real carriers often hop as small polarons."}}, "run_times": {"this_property": ["r²SCAN single point with band energies, 5 runs (8 atoms, 392 k-points, spin-polarised): from 11 s (bands at 74 k-points) to 18 s (bands at 320 k-points) on 16 vCPUs (AMD EPYC), summing to 76 s.", "BoltzTraP2, band interpolation and Boltzmann transport (8 atoms, 14 bands, 463 irreducible k-points): 14 s on 4 vCPUs (AMD EPYC).", "Together these used 21 vCPU-minutes."]}}